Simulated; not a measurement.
{"material": "amorphous Sc₂Zr₂O₇ on monolayer WSe₂", "family": "amorphous insulators on monolayer channels", "design": {"channel": "WSe2", "host": "Sc", "guest": "Zr", "share": 0.5, "nitrogen": 0}, "what": "one cell of amorphous Sc₂Zr₂O₇", "formula": "Sc18Zr18O63", "method": "Quenched from the melt with the learned potential PET-MAD, which also gave the vibrations, and relaxed with its cell in r²SCAN (our DFT code). The gap with vibrations is from one snapshot, so its difference from the gap at rest is noisy. A gap is at Γ. It passes over one filled level for every 20 anions, and up to as many empty ones that are spread over fewer than ten atoms. The optical permittivity is from r²SCAN in VASP.", "check_against_measurements": {"summary": "This method failed its check, against 20 barriers for holes by photoemission on MoS₂ and WS₂ of one or more layers. A change of insulator was 1.31 eV off (root mean square), where 0.5 was allowed and predicting no change gives 1.28. The values were 1.0 eV off, and the worst, one each of TiO₂ and ZnO, 2.5 eV. Three changes of channel on silica were 0.95 eV off, against 0.57. Six conduction edges by internal photoemission were from 0.4 eV too low to 1.4 eV too high. These figures are from before hydrogen was tethered to the anions in the melt. The channel's gap, which the barrier for electrons subtracts, is unchecked, as are the density, the permittivity and the bonds.", "properties": {}}, "caveats": ["By our own rule, a cell is partly crystallised if its cations' strongest Bragg peak is over half a perfect crystal's. Glassy ones have 0.15 to 0.4 of it, and some lie between.", "The hybrid's gaps of these glasses can miss those of real films by about 2 eV either way. Silica's is 9.9 eV against a measured 8.9 (Afanas'ev and Stesmans, 2000)."], "quench_ps": 14.4, "partly_crystallised": false, "density_g_cm3": 4.584, "optical_permittivity_zz": 4.324, "gap_ev": {"r2scan": 4.012, "hse06": 5.087, "dielectric_dependent_pbe0": 5.676, "dielectric_dependent_pbe0_with_vibrations": 5.557}, "cations": {"Sc": {"anions_around": 5.944, "median_bond_angstrom": 2.123}, "Zr": {"anions_around": 6.444, "median_bond_angstrom": 2.123}}, "largest_force_left_ev_angstrom": 0.043, "structure_from_learned_potential": {"lattice_angstrom": [[10.771, 0.0, 0.0], [0.0, 10.771, 0.0], [0.0, 0.0, 10.771]], "sites_fractional": [["Zr", 0.3835, 0.9753, 0.8369], ["Zr", 0.3819, 0.6733, 0.9458], ["O", 0.4171, 0.2169, 0.311], ["Sc", 0.7322, 0.1669, 0.2402], ["Sc", 0.062, 0.3625, 0.5394], ["O", 0.902, 0.7767, 0.2061], ["Zr", 0.9616, 0.9201, 0.6816], ["Sc", 0.996, 0.6382, 0.3017], ["O", 0.1589, 0.0235, 0.3451], ["O", 0.8479, 0.5229, 0.2373], ["Zr", 0.6441, 0.9749, 0.983], ["O", 0.9873, 0.0595, 0.8132], ["O", 0.6391, 0.9116, 0.4595], ["Sc", 0.9508, 0.6181, 0.5952], ["O", 0.8865, 0.2501, 0.1904], ["O", 0.4861, 0.8494, 0.963], ["O", 0.092, 0.5714, 0.4588], ["Zr", 0.7356, 0.6445, 0.1231], ["O", 0.9801, 0.215, 0.4412], ["O", 0.0739, 0.7591, 0.682], ["Sc", 0.1526, 0.8867, 0.4825], ["Zr", 0.8395, 0.1649, 0.8287], ["O", 0.3435, 0.9866, 0.4807], ["O", 0.9773, 0.2579, 0.692], ["O", 0.364, 0.5251, 0.5211], ["O", 0.5266, 0.3587, 0.8185], ["O", 0.5981, 0.4816, 0.2895], ["O", 0.7162, 0.2542, 0.7111], ["Sc", 0.5176, 0.2055, 0.6995], ["O", 0.8756, 0.5907, 0.9978], ["Zr", 0.67, 0.9179, 0.6488], ["O", 0.3163, 0.7885, 0.799], ["Sc", 0.5089, 0.8205, 0.18], ["O", 0.059, 0.408, 0.0465], ["Sc", 0.8764, 0.4005, 0.0893], ["Zr", 0.1486, 0.1588, 0.7438], ["Zr", 0.2106, 0.3946, 0.1556], ["Zr", 0.2701, 0.6107, 0.3754], ["O", 0.3578, 0.2859, 0.0631], ["Sc", 0.2304, 0.6323, 0.6824], ["O", 0.5968, 0.2612, 0.1436], ["O", 0.2835, 0.7495, 0.5313], ["Zr", 0.8074, 0.8558, 0.3666], ["Zr", 0.7507, 0.4775, 0.4084], ["Sc", 0.701, 0.4292, 0.8429], ["Zr", 0.4493, 0.8403, 0.4838], ["O", 0.0988, 0.4965, 0.6741], ["O", 0.4996, 0.0004, 0.6848], ["O", 0.3682, 0.9701, 0.1852], ["O", 0.8573, 0.3339, 0.9118], ["O", 0.4107, 0.7488, 0.3235], ["O", 0.8818, 0.5479, 0.7601], ["O", 0.2474, 0.7768, 0.0461], ["O", 0.8077, 0.0694, 0.0141], ["O", 0.8494, 0.0181, 0.2853], ["O", 0.4919, 0.0866, 0.9539], ["Zr", 0.2869, 0.1579, 0.4283], ["Sc", 0.1399, 0.8069, 0.8832], ["O", 0.8403, 0.6546, 0.4375], ["O", 0.9624, 0.8604, 0.4824], ["Zr", 0.0342, 0.4696, 0.8561], ["O", 0.5267, 0.6482, 0.0903], ["O", 0.2033, 0.2449, 0.571], ["O", 0.3746, 0.554, 0.7855], ["O", 0.1711, 0.2626, 0.2809], ["O", 0.1469, 0.5511, 0.2315], ["O", 0.0642, 0.9943, 0.1165], ["O", 0.4488, 0.2489, 0.5412], ["O", 0.8831, 0.4282, 0.5301], ["O", 0.7198, 0.2766, 0.3986], ["O", 0.6043, 0.0092, 0.1686], ["O", 0.6681, 0.764, 0.2592], ["O", 0.3622, 0.4639, 0.2764], ["O", 0.6788, 0.4673, 0.041], ["O", 0.7365, 0.8058, 0.0091], ["O", 0.1192, 0.0086, 0.6194], ["O", 0.7068, 0.0149, 0.8109], ["Sc", 0.5242, 0.5798, 0.6691], ["Sc", 0.8144, 0.6983, 0.853], ["O", 0.2054, 0.9961, 0.865], ["O", 0.1515, 0.7716, 0.3189], ["O", 0.8083, 0.7922, 0.6837], ["O", 0.6435, 0.6032, 0.8121], ["Sc", 0.4756, 0.3954, 0.4305], ["O", 0.3478, 0.5013, 0.0236], ["Sc", 0.0149, 0.1399, 0.2803], ["Sc", 0.8302, 0.2263, 0.546], ["Zr", 0.5106, 0.4392, 0.1316], ["Sc", 0.9083, 0.9145, 0.0638], ["O", 0.6138, 0.4823, 0.5394], ["O", 0.1666, 0.3264, 0.8442], ["O", 0.5415, 0.7594, 0.6252], ["O", 0.1505, 0.6156, 0.8769], ["Sc", 0.3481, 0.3617, 0.8765], ["O", 0.3454, 0.1747, 0.7803], ["O", 0.9554, 0.835, 0.894], ["Zr", 0.1992, 0.8974, 0.1898], ["Zr", 0.4511, 0.1391, 0.1423], ["O", 0.8204, 0.0362, 0.6051]]}, "structure_after_r2scan": {"lattice_angstrom": [[11.07, -0.277, -0.129], [-0.277, 10.343, -0.229], [-0.129, -0.229, 10.959]], "sites_fractional": [["Zr", 0.3855, 0.9821, 0.8268], ["Zr", 0.3627, 0.682, 0.9441], ["O", 0.4059, 0.2427, 0.3029], ["Sc", 0.742, 0.1679, 0.2158], ["Sc", 0.075, 0.3662, 0.4983], ["O", 0.8921, 0.7761, 0.2144], ["Zr", 0.9635, 0.9132, 0.6391], ["Sc", 0.9856, 0.6543, 0.3149], ["O", 0.1696, 0.0397, 0.3403], ["O", 0.8378, 0.521, 0.2397], ["Zr", 0.6367, 0.9594, 0.981], ["O", 0.9768, 0.0308, 0.7912], ["O", 0.619, 0.8935, 0.4655], ["Sc", 0.9484, 0.5995, 0.6053], ["O", 0.9046, 0.2585, 0.1988], ["O", 0.4887, 0.8397, 0.9245], ["O", 0.083, 0.5721, 0.4516], ["Zr", 0.7249, 0.6441, 0.1313], ["O", 0.9783, 0.1943, 0.4598], ["O", 0.0601, 0.7552, 0.6879], ["Sc", 0.1668, 0.8989, 0.465], ["Zr", 0.8426, 0.1523, 0.8384], ["O", 0.3441, 0.9985, 0.484], ["O", 0.9878, 0.2635, 0.7521], ["O", 0.3407, 0.5197, 0.5132], ["O", 0.5457, 0.3716, 0.7917], ["O", 0.5924, 0.4937, 0.2937], ["O", 0.7284, 0.2145, 0.7018], ["Sc", 0.5276, 0.2053, 0.6809], ["O", 0.8464, 0.5715, 0.0041], ["Zr", 0.6733, 0.8897, 0.6535], ["O", 0.3045, 0.7971, 0.7847], ["Sc", 0.5086, 0.8259, 0.221], ["O", 0.072, 0.393, 0.0245], ["Sc", 0.9077, 0.41, 0.095], ["Zr", 0.15, 0.1583, 0.7425], ["Zr", 0.2068, 0.3985, 0.1547], ["Zr", 0.2569, 0.6165, 0.3743], ["O", 0.3636, 0.2859, 0.0639], ["Sc", 0.2385, 0.6267, 0.679], ["O", 0.6002, 0.2699, 0.1513], ["O", 0.2679, 0.7538, 0.5338], ["Zr", 0.7998, 0.8661, 0.3797], ["Zr", 0.746, 0.4729, 0.406], ["Sc", 0.7112, 0.4409, 0.8748], ["Zr", 0.4408, 0.8459, 0.5159], ["O", 0.0988, 0.4873, 0.6582], ["O", 0.5059, 0.9919, 0.678], ["O", 0.3699, 0.9715, 0.193], ["O", 0.8332, 0.3179, 0.9406], ["O", 0.4089, 0.7498, 0.3509], ["O", 0.899, 0.5385, 0.7747], ["O", 0.2397, 0.7991, 0.0293], ["O", 0.8007, 0.0694, 0.022], ["O", 0.8449, 0.0193, 0.2808], ["O", 0.4946, 0.085, 0.9589], ["Zr", 0.295, 0.1745, 0.4344], ["Sc", 0.1303, 0.8196, 0.867], ["O", 0.8373, 0.6526, 0.4478], ["O", 0.981, 0.8523, 0.4527], ["Zr", 0.0518, 0.4481, 0.8375], ["O", 0.5016, 0.6726, 0.107], ["O", 0.1978, 0.2507, 0.5718], ["O", 0.383, 0.5547, 0.7876], ["O", 0.1569, 0.2969, 0.3132], ["O", 0.1233, 0.5458, 0.2243], ["O", 0.0594, 0.0146, 0.131], ["O", 0.45, 0.261, 0.5332], ["O", 0.8844, 0.4153, 0.527], ["O", 0.7256, 0.2653, 0.388], ["O", 0.6036, 0.0072, 0.1657], ["O", 0.6722, 0.7686, 0.2686], ["O", 0.3515, 0.487, 0.2679], ["O", 0.6306, 0.4873, 0.0328], ["O", 0.7369, 0.7999, 0.0158], ["O", 0.1273, 0.0068, 0.6117], ["O", 0.713, 0.989, 0.8146], ["Sc", 0.5416, 0.5575, 0.691], ["Sc", 0.8356, 0.7013, 0.8651], ["O", 0.2093, 0.0145, 0.862], ["O", 0.1595, 0.7779, 0.3036], ["O", 0.8206, 0.7811, 0.6883], ["O", 0.67, 0.6093, 0.8099], ["Sc", 0.4669, 0.4168, 0.4247], ["O", 0.3385, 0.5032, 0.0217], ["Sc", 0.0165, 0.1416, 0.288], ["Sc", 0.8222, 0.2194, 0.5347], ["Zr", 0.4915, 0.4491, 0.1391], ["Sc", 0.9003, 0.9173, 0.0869], ["O", 0.6133, 0.4819, 0.5338], ["O", 0.2016, 0.3338, 0.8293], ["O", 0.5381, 0.7433, 0.6377], ["O", 0.1651, 0.6155, 0.8634], ["Sc", 0.371, 0.3617, 0.8719], ["O", 0.3651, 0.1753, 0.7674], ["O", 0.9703, 0.8183, 0.9461], ["Zr", 0.1966, 0.9093, 0.1783], ["Zr", 0.4591, 0.1427, 0.1436], ["O", 0.8122, 0.9955, 0.5589]]}, "run_times": ["r²SCAN and HSE06 on the channel in our DFT code, 2 runs (3 to 12 atoms): 24 to 45 s each on 16 vCPUs (AMD EPYC, Intel Xeon).", "melt, quench and vibrations of the glass with PET-MAD, 6 runs (99 atoms): 992 to 1,340 s each on 4 vCPUs (Intel Xeon).", "r²SCAN relaxation of the glass in our DFT code, 6 runs (99 atoms): 78 to 622 s each on 16 vCPUs (AMD EPYC, Intel Xeon).", "levels of the glass in our DFT code, once with HSE06 and twice with dielectric-dependent PBE0, 6 runs (99 atoms): 232 to 508 s each on 16 vCPUs (AMD EPYC, Intel Xeon).", "melt and quench of the film with PET-MAD, 16 runs (133 atoms): 1,274 to 2,651 s each on 4 vCPUs (AMD EPYC, Intel Xeon).", "relaxation of the sheet on the film with PET-MAD and D3, 16 runs (169 atoms): 392 to 756 s each on 4 vCPUs (AMD EPYC, Intel Xeon).", "r²SCAN+rVV10 relaxation of the stack in our DFT code, 16 runs (169 atoms): 79 to 287 s each on 16 vCPUs (AMD EPYC, Intel Xeon)."]}